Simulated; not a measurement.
{"formula": "Pd4Cu", "space_group": "I4/mmm", "property": "optical response and colour of a metal", "method": {"name": "r²SCAN", "program": "dft", "known_error": "In our tests on 21 metals, its reflectance near 633 nm missed the measured one by 4 percentage points in the median, but by 19 to 28 in copper, TiN and AuAl₂, and in an earlier test by 38 in VN."}, "notes": ["The spectrum is that of independent particles, without local fields or spin–orbit coupling. The free electrons' damping isn't calculated, but taken as 0.1 eV. The transitions between bands are smeared by 0.1 eV, and their lifetimes, which would smooth peaks and dips, are left out.", "A reflectance is a flat surface's at normal incidence, and the colour is that of its mirror reflection in daylight. They and ε are means over polarisations. The film is free-standing and has that mean ε, and the sunlight is AM1.5G. The sphere is far smaller than the wavelength, and a value for a range is a mean over photon energy.", "r²SCAN puts the filled d bands of Cu too high, so any transitions from them begin too low, in a true metal by some tenths of an eV. These are the figures of the magnetic order that is given, and can change much with that order. The plasma energy and colour can be far off if the moments are false.", "The lowest plasmon is taken as the first energy at which ε₁ rises through zero with an ε₂ under 2, or under 5 if that zero is sharp. The strongest peak of energy loss can lie far higher."], "caution": "The crystal's structure or ground state is in some doubt; see the notes after the results.", "structure": {"cell": {"a": 2.758, "c": 18.775}, "sites": [["Pd", "4e", 0, 0, 0.1978], ["Pd", "4e", 0, 0, 0.4077], ["Cu", "2a", 0, 0, 0]], "relaxed_in": "r²SCAN", "starting_structure": "a calculated one from the Alexandria database"}, "values": {"unscreened_plasma_energy_of_free_electrons_eV": 6.09, "least_unscreened_plasma_energy_over_polarisations_eV": 5.7, "polarisation_of_plasmon_and_onset": "none, as they are those of the mean ε", "lowest_plasmon_eV": 7.74, "interband_onset_eV": null, "reflectance_percent": {"450 nm": 64, "550 nm": 67, "633 nm": 71, "650 nm": 71}, "permittivity_at_633_nm": {"ε1": -14, "ε2": 18}, "interband_ε2": {"0.5 eV": 75, "0.75 eV": 52, "1 eV": 41, "1.25 eV": 34, "1.5 eV": 26, "2 eV": 17, "3 eV": 9.5, "5 eV": 5.4}, "plasmonic_quality_−ε1/ε2_at_633_nm": 0.79, "colour_CIELAB": {"L*": 86, "a*": 1, "b*": 3, "C*": 3}, "sunlight_absorbed_by_an_opaque_piece_percent": 27, "daylight_through_a_10_nm_film_percent": 24, "width_of_hyperbolic_range_eV": 0.0, "absorption_of_a_small_sphere_in_water_um2_per_um3": {"400 to 700 nm": 17, "700 to 1350 nm": 3.3}, "mean_interband_ε2_from_800_to_2500_nm": 43}, "ground_state": {"method": "r²SCAN", "program": "dft", "energy_above_hull_meV_per_atom": 4, "magnetic_order": "ferromagnetic", "kind_of_order_is_decided_in_this_method": false}, "notes_on_the_results": {"notes": ["The free electrons' plasma energy is 6.09 eV (6.3 across c and 5.7 along c). With the transitions between bands, the lowest plasmon lies at 7.74 eV, where the mean ε₁ rises through zero and ε₂, with the free electrons' part, is 1.7. By axis, the lowest plasmons are: 7.75 eV across c and 7.72 eV along c.", "The mean ε₂ of the transitions between bands is already over 1 at 0.3 eV, the lowest energy that is looked at, so no onset is given. A clear window, in which it stays under 1 just above the plasmon, is looked for only where the plasmon lies under 5 eV.", "At 633 nm, depending on the polarisation, it reflects 71% across c and 69% along c, a contrast of 2 points.", "The absorption of a small sphere of it in water has no strong, clear peak between 0.5 and 5 eV, but rises to 95 μm² per μm³ by 5 eV. The sphere's plasmon needs ε₁ near −3.5 and a small ε₂.", "The remaining notes are on the crystal's structure and ground state.", "The magnetic order is undecided, since the lowest states are too close to rank with confidence. DFT often gives a metal weak moments that the real one lacks, so this one's may not be real."]}, "run_times": {"this_property": ["r²SCAN single point with independent-particle optics (5 atoms, 1,600 k-points, 43 empty bands, spin-polarised): 20 min on 4 vCPUs (AMD EPYC)."]}}